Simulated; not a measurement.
{"formula": "VW4Al", "space_group": "C2/m", "property": "Bader charges", "method": {"name": "r²SCAN, with Bader's analysis of the density", "program": "our DFT code", "known_error": "In our tests on over 100 crystals, our DFT code's and VASP's mean charges of an element differed by 0.01 e in the median, and by about 0.3 e at most, in perchlorates, where our DFT code's match a calculation with all the electrons."}, "notes": ["Sites are numbered by element in the order of the structure's list, and are given only where an element's atoms differ by 0.05 e or more.", "A Bader charge is not an oxidation state: in a salt it's usually smaller, and in an alloy it also counts how the atoms share the space.", "Our own script averages the atoms' charges, and gives any maximum of the density on a bond between two like atoms of a non-metal or metalloid to those atoms.", "Electrons between the atoms, as in an electride, count as an atom's unless the density has a maximum there.", "The values leave out spin–orbit coupling."], "values": {"mean_charges_e": {"V": 0.83, "W": -0.53, "Al": 1.27}, "charges_of_unlike_sites_e": {"W1": -0.58, "W2": -0.47}, "mean_basin_volumes_Å3": {"V": 10.4, "W": 18.2, "Al": 8.3}}, "structure": {"cell": {"a": 9.333, "b": 4.426, "c": 5.443, "beta": 125.28}, "sites": [["V", "2a", 0, 0, 0], ["W", "4i", 0.3267, 0, 0.4986], ["W", "4i", 0.3402, 0, 0.017], ["Al", "2c", 0, 0, 0.5]], "relaxed_in": "r²SCAN", "starting_structure": "a calculated one from the Alexandria database"}, "ground_state": {"method": "r²SCAN", "program": "our DFT code", "energy_above_hull_meV_per_atom": 43, "magnetic_order": "none"}, "run_times": {"this_property": ["Our DFT code, r²SCAN single point with Bader charges (6 atoms, 972 k-points): 59 s on 4 vCPUs (AMD EPYC)."]}}